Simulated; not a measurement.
{"formula": "YScRuPt", "space_group": "P4mm", "property": "optical response and colour of a metal", "method": {"name": "r²SCAN", "program": "dft", "known_error": "In our tests on 21 metals, its reflectance near 633 nm missed the measured one by 4 percentage points in the median, but by 19 to 28 in copper, TiN and AuAl₂, and in an earlier test by 38 in VN."}, "notes": ["The spectrum is that of independent particles, without local fields or spin–orbit coupling. The free electrons' damping isn't calculated, but taken as 0.1 eV. The transitions between bands are smeared by 0.1 eV, and their lifetimes, which would smooth peaks and dips, are left out.", "A reflectance is a flat surface's at normal incidence, and the colour is that of its mirror reflection in daylight. They and ε are means over polarisations. The film is free-standing and has that mean ε, and the sunlight is AM1.5G. The sphere is far smaller than the wavelength, and a value for a range is a mean over photon energy.", "The lowest plasmon is taken as the first energy at which ε₁ rises through zero with an ε₂ under 2, or under 5 if that zero is sharp. The strongest peak of energy loss can lie far higher. Over 8 eV ε₁ often grazes zero, so the plasmon can be many eV wide, and another zero could have counted. Its energy hasn't been tested against measurement."], "structure": {"cell": {"a": 3.359, "c": 6.578}, "sites": [["Y", "1a", 0, 0, 0], ["Sc", "1a", 0, 0, 0.4855], ["Ru", "1b", 0.5, 0.5, 0.2629], ["Pt", "1b", 0.5, 0.5, 0.7265]], "relaxed_in": "r²SCAN", "starting_structure": "a calculated one from the Alexandria database"}, "values": {"unscreened_plasma_energy_of_free_electrons_eV": 3.92, "least_unscreened_plasma_energy_over_polarisations_eV": 3.25, "polarisation_of_plasmon_and_onset": "along c", "lowest_plasmon_eV": 11.85, "interband_onset_eV": null, "reflectance_percent": {"450 nm": 41, "550 nm": 50, "633 nm": 59, "650 nm": 61}, "permittivity_at_633_nm": {"ε1": -6.3, "ε2": 15}, "interband_ε2": {"0.5 eV": 94, "0.75 eV": 74, "1 eV": 53, "1.25 eV": 36, "1.5 eV": 21, "2 eV": 15, "3 eV": 11, "5 eV": 10}, "plasmonic_quality_−ε1/ε2_at_633_nm": 0.41, "colour_CIELAB": {"L*": 77, "a*": 3, "b*": 10, "C*": 10}, "sunlight_absorbed_by_an_opaque_piece_percent": 39, "daylight_through_a_10_nm_film_percent": 32, "width_of_hyperbolic_range_eV": 0.0, "absorption_of_a_small_sphere_in_water_um2_per_um3": {"400 to 700 nm": 20, "700 to 1350 nm": 4.4}, "mean_interband_ε2_from_800_to_2500_nm": 54}, "ground_state": {"method": "r²SCAN", "program": "dft", "energy_above_hull_meV_per_atom": 43, "magnetic_order": "none"}, "notes_on_the_results": {"notes": ["The free electrons' plasma energy is 3.92 eV (3.2 across c and 5.0 along c). The plasmon is given for light polarised along c, where the crystal conducts best. That polarisation's ε₁ first rises through zero at 2.23 eV, but with an ε₂ of 9.6 that is too damped to count as a plasmon. The lowest zero that is sharp, or has little loss, is the plasmon at 11.85 eV.", "Up to 8 eV, the mean ε₂ of the transitions between bands has local peaks of 93 at 0.5 eV and 14 at 4.3 eV. For light polarised along c, the ε₂ of the transitions between bands is already over 1 at 0.3 eV, the lowest energy that is looked at, so no onset is given. A clear window, in which it stays under 1 just above the plasmon, is looked for only where the plasmon lies under 5 eV.", "At 633 nm, depending on the polarisation, it reflects 61% across c and 56% along c, a contrast of 5 points.", "The absorption of a small sphere of it in water has no strong, clear peak between 0.5 and 5 eV, but rises to 51 μm² per μm³ by 5 eV. The sphere's plasmon needs ε₁ near −3.5 and a small ε₂.", "From 2.23 eV to 2.68 eV, ε₁ is negative for one polarisation and positive for another, and that is the widest of several such stretches. But to count as hyperbolic it has to be larger in size than ε₂ in both, and no such range is 0.05 eV wide. Within that stretch it comes nearest at 2.48 eV, where ε is −2.3 + 12i across c and 1.3 + 11i along c."]}, "run_times": {"this_property": ["r²SCAN single point with independent-particle optics (4 atoms, 810 k-points, 405-point k-mesh for the optics, 72 bands, k·p interpolation between the k-points): 39 s on 4 vCPUs (AMD EPYC)."]}}